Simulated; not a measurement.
{"formula": "YMgSi2", "space_group": "Pnma", "property": "optical response and colour of a metal", "method": {"name": "r²SCAN", "program": "dft", "known_error": "In our tests on 21 metals, its reflectance near 633 nm missed the measured one by 4 percentage points in the median, but by 19 to 28 in copper, TiN and AuAl₂, and in an earlier test by 38 in VN."}, "notes": ["The spectrum is that of independent particles, without local fields or spin–orbit coupling. The free electrons' damping isn't calculated, but taken as 0.1 eV. The transitions between bands are smeared by 0.1 eV, and their lifetimes, which would smooth peaks and dips, are left out.", "A reflectance is a flat surface's at normal incidence, and the colour is that of its mirror reflection in daylight. They and ε are means over polarisations. The film is free-standing and has that mean ε, and the sunlight is AM1.5G. The sphere is far smaller than the wavelength, and a value for a range is a mean over photon energy. The dip is the lowest clear local minimum from 390 to 750 nm, and its place is only rough.", "The lowest plasmon is taken as the first energy at which ε₁ rises through zero with an ε₂ under 2, or under 5 if that zero is sharp. The strongest peak of energy loss can lie far higher. Over 8 eV ε₁ often grazes zero, so the plasmon can be many eV wide, and another zero could have counted. Its energy hasn't been tested against measurement."], "caution": "The crystal's structure or ground state is in some doubt; see the notes after the results.", "structure": {"cell": {"a": 7.962, "b": 3.751, "c": 10.596}, "sites": [["Y", "4c", 0.1281, 0.25, 0.145], ["Mg", "4c", 0.4969, 0.25, 0.8906], ["Si", "4c", 0.165, 0.25, 0.8188], ["Si", "4c", 0.2508, 0.25, 0.4434]], "relaxed_in": "r²SCAN", "starting_structure": "a calculated one from the Alexandria database"}, "values": {"unscreened_plasma_energy_of_free_electrons_eV": 3.03, "least_unscreened_plasma_energy_over_polarisations_eV": 1.94, "polarisation_of_plasmon_and_onset": "along b", "lowest_plasmon_eV": 15.15, "interband_onset_eV": null, "reflectance_percent": {"450 nm": 48, "550 nm": 49, "633 nm": 49, "650 nm": 49}, "permittivity_at_633_nm": {"ε1": 5.7, "ε2": 19}, "dip_in_reflectance": {"wavelength_nm": 500, "reflectance_percent": 47}, "interband_ε2": {"0.5 eV": 36, "0.75 eV": 37, "1 eV": 33, "1.25 eV": 27, "1.5 eV": 23, "2 eV": 20, "3 eV": 20, "5 eV": 9.8}, "colour_CIELAB": {"L*": 75, "a*": 1, "b*": 0, "C*": 1}, "sunlight_absorbed_by_an_opaque_piece_percent": 46, "daylight_through_a_10_nm_film_percent": 24, "width_of_hyperbolic_range_eV": 0.0, "absorption_of_a_small_sphere_in_water_um2_per_um3": {"400 to 700 nm": 12, "700 to 1350 nm": 5.2}, "mean_interband_ε2_from_800_to_2500_nm": 31}, "ground_state": {"method": "r²SCAN", "program": "dft", "energy_above_hull_meV_per_atom": 80, "magnetic_order": "none"}, "notes_on_the_results": {"notes": ["The free electrons' plasma energy is 3.03 eV (2.1 along a, 4.4 along b and 1.9 along c). The plasmon is given for light polarised along b, where the crystal conducts best. That polarisation's ε₁ first rises through zero at 1.73 eV, but with an ε₂ of 16 that is too damped to count as a plasmon. The lowest zero that is sharp, or has little loss, is the plasmon at 15.15 eV.", "Up to 8 eV, the mean ε₂ of the transitions between bands has a local peak of 20 at 3.0 eV. For light polarised along b, the ε₂ of the transitions between bands is already over 1 at 0.3 eV, the lowest energy that is looked at, so no onset is given. A clear window, in which it stays under 1 just above the plasmon, is looked for only where the plasmon lies under 5 eV.", "At 633 nm, depending on the polarisation, it reflects 52% along a, 44% along b and 52% along c, a contrast of 8 points.", "The absorption of a small sphere of it in water has no strong, clear peak between 0.5 and 5 eV, but rises to 53 μm² per μm³ by 5 eV. The sphere's plasmon needs ε₁ near −3.5 and a small ε₂.", "From 0.3 eV, the lowest energy that is looked at, to 1.72 eV, ε₁ is negative for one polarisation and positive for another, and that is the widest of several such stretches. But to count as hyperbolic it has to be larger in size than ε₂ in both, and no such range is 0.05 eV wide. Within that stretch it comes nearest at 0.43 eV, where ε is 24 + 26i along a, −65 + 70i along b and 26 + 46i along c.", "The remaining notes are on the crystal's structure and ground state.", "Another structure of this formula, one built by analogy with a form of CeMgSi₂, in space group I4_1/amd, lies 40 meV per atom below the crystal."]}, "run_times": {"this_property": ["r²SCAN single point with independent-particle optics (16 atoms, 192 k-points, 96-point k-mesh for the optics, 171 bands, k·p interpolation between the k-points): 3.3 min on 4 vCPUs (Intel Xeon)."]}}